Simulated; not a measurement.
{"formula": "YSc3Mg3", "space_group": "P6_3/m", "property": "electric field gradients and quadrupole couplings", "method": {"name": "r²SCAN", "program": "dft", "known_error": "In our tests on 74 crystals, none a known magnet or with a U, 83 quadrupole couplings lay typically 10% from the measured ones, but small ones can be far off, and in four salts with nearly degenerate d orbitals Fe's Mössbauer splittings were mostly 1.6 to 3 times too large."}, "notes": ["The gradients are for atoms at rest. Vzz is the tensor's principal value of largest size. A coupling is the size of eQVzz/h, for the isotope's tabulated quadrupole moment Q (Stone, IAEA, INDC(NDS)-0833, 2021).", "The gradients are those of the magnetic state, whose order, uneven filling of the orbitals or slight distortion can give a site a gradient or an asymmetry that the structure's symmetry forbids. Where it makes a site's atoms differ, the largest is given. An NQR line leaves out the hyperfine field of that order, which would split it.", "The remaining notes are on the crystal's structure and ground state.", "r²SCAN can give a metal moments that are too large, or that the real one lacks, and can choose the wrong order."], "caution": "Some of these results are doubtful; see the notes after them.", "structure": {"cell": {"a": 8.77, "c": 5.29}, "sites": [["Y", "2c", "1/3", "2/3", 0.25], ["Sc", "6h", 0.0262, 0.2273, 0.25], ["Mg", "6h", 0.471, 0.3827, 0.25]], "relaxed_in": "r²SCAN", "starting_structure": "a calculated one from the Alexandria database"}, "values": {"sites": {"Y": {"Vzz_1e21_V_per_m2": 1.67, "asymmetry": 0.0}, "Sc": {"Vzz_1e21_V_per_m2": -0.88, "asymmetry": 0.76, "Vzz_axis": "at right angles to c (towards a neighbouring Sc)", "isotope": "45Sc", "quadrupole_coupling_size_MHz": 4.66, "highest_NQR_line_MHz": 0.936}, "Mg": {"Vzz_1e21_V_per_m2": 0.29, "asymmetry": 0.62, "isotope": "25Mg", "quadrupole_coupling_size_MHz": 1.42, "highest_NQR_line_MHz": 0.4}}}, "ground_state": {"method": "r²SCAN", "program": "dft", "energy_above_hull_meV_per_atom": 64, "magnetic_order": "antiferromagnetic", "kind_of_order_is_decided_in_this_method": false}, "notes_on_the_results": {"notes": ["At Y and Mg, a coarser mesh of k-points may change the gradient by up to a quarter, or by 0.04 × 10²¹ V/m² where it is small.", "The remaining notes are on the crystal's structure and ground state.", "The magnetic order is undecided, since the lowest states are too close to rank with confidence.", "In its magnetic order, a distortion shifts atoms by up to 0.02 Å, which is averaged out in the structure that is given."]}, "run_times": {"this_property": ["r²SCAN single point with electric field gradients, 2 runs (28 atoms, spin-polarised): 72 s (81 k-points) and 2.1 min (144 k-points) on 16 vCPUs (AMD EPYC)."]}}